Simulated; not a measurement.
{"formula": "PbCeCuS4", "space_group": "P2_1/m", "property": "band gap", "method": {"name": "HSE06, without phonons or spin–orbit coupling", "program": "dft", "known_error": "In our tests HSE06 closed several narrow gaps, of up to 0.3 eV, and an optical one of 0.75 eV. A zero can also be false where the real crystal has a lower symmetry."}, "notes": ["The calculation keeps the crystal's symmetry, so it could miss a gap that needs orbitals or charges to order, or atoms to pair.", "The remaining notes are on the crystal's structure and ground state.", "r²SCAN leaves the 4f electron of trivalent Ce at the Fermi level, which can make an insulator a metal. A partly filled 4f shell has several states in r²SCAN, and a calculation can end in one that is up to 0.1 eV per atom above the lowest."], "caution": "Some of these results are doubtful; see the notes after them.", "structure": {"cell": {"a": 6.825, "b": 5.567, "c": 8.349, "beta": 107.44}, "sites": [["Pb", "2e", 0.2113, 0.25, 0.4454], ["Ce", "2e", 0.2368, 0.25, 0.9403], ["Cu", "2e", 0.7388, 0.25, 0.8176], ["S", "2e", 0.9245, 0.25, 0.0922], ["S", "2e", 0.9322, 0.25, 0.6332], ["S", "4f", 0.4811, 0.5149, 0.7708]], "relaxed_in": "r²SCAN", "starting_structure": "a calculated one from the Alexandria database"}, "values": {"band_gap_eV": 0.0}, "ground_state": {"method": "r²SCAN", "program": "dft", "energy_above_hull_meV_per_atom": 48, "band_gap_eV": 0.0, "band_gap_with_spin_orbit_eV": 0.0, "magnetic_order": "antiferromagnetic", "kind_of_order_is_decided_in_this_method": false}, "notes_on_the_results": {"notes": ["HSE06 loses the moments that r²SCAN has, so its result is for a state without any.", "The remaining notes are on the crystal's structure and ground state.", "The magnetic order is undecided, since the lowest states are too close to rank with confidence. Only some starts reach its moments, and DFT often gives such a metal moments that the real one lacks, so this one's may not be real.", "Spin–orbit coupling takes the ground state's density of states at the Fermi level from 0.37 to 0.67 per eV per atom. So large a change may come from a sharp peak, and is then unreliable."]}, "run_times": {"this_property": ["HSE06 single point with band energies (28 atoms, 24 k-points, bands at 9 k-points, spin-polarised): 26 min on 32 vCPUs (Intel Xeon).", "PBEsol+U single point, 2 runs (28 atoms, 9 k-points, spin-polarised): 71 s to 2.0 min each on 4 vCPUs (Intel Xeon).", "PBEsol+U search for the lowest filling of the orbitals (28 atoms, 9 k-points, spin-polarised, light settings): 4.2 min on 4 vCPUs (Intel Xeon).", "HSE06 single point with band energies, with its SCF unconverged, 2 runs (28 atoms, 24 k-points, bands at 9 k-points, spin-polarised): 7.3 to 22 min each on 32 vCPUs (Intel Xeon).", "Together these used 30 vCPU-hours."]}}